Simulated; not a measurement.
{"fragment": "PtCl2(CO)2", "formula": "PtC2O2Cl2", "covered_by": "Si*, 25 in the cell, or 15.8 a nm²", "face": "PtSi(011)", "about": "Part of a network of reactions for the thermal atomic layer deposition of PtSi on itself. The slab was cut from the crystal at rev-vdW-DF2's lattice (a = 5.657, b = 3.626, c = 5.967 Å), and is 8.2 Å thick, with its lowest 50% of atoms held and Si outermost. In rev-vdW-DF2 it had the lowest surface energy of 37 endings of 9 low-index faces that aren't polar, each in its smallest cell, at chemical potentials midway between those of the film's equilibria with its two neighbouring solids. In rev-vdW-DF2's tests of this slab with Cl, CO and an adatom, a finer k-mesh than the energies' moved an energy of adsorption by up to 0.02 eV (1.4%), and more held layers by 0.11 eV (9.7%), where the percentages are of those energies' mean size.", "method": "Plane-wave PAW DFT in our DFT code. rev-vdW-DF2 made the structures and vibrations, from starts that learned potentials proposed, and r²SCAN+rVV10, optB88-vdW and RPBE are single points on those structures. optB88-vdW is close kin to rev-vdW-DF2, so their agreement shows little. RPBE has no dispersion, so it binds large fragments too weakly, to the slab and to each other. A star marks what is adsorbed. Energies are electronic, with no zero-point energy unless they say so. PET-MAD ran with D3 dispersion. The slab is Pt48Si48, with its lowest 48 atoms held, in a cell of 1.58 nm² by 27.5 Å, with a dipole correction. Its k-mesh is 2×2 shifted for structures and 2×2 shifted for energies, which are extrapolated from a Gaussian smearing of 0.2 eV. Each energy had a search for lower electronic states. rev-vdW-DF2's also tested for a magnet, and the other methods have spin only where it found one. In a bond or a structure the slab's atoms are marked (s) and the layer's (l), and z is from the slab's highest atom under the layer alone. Atoms count as bonded within 1.22 times the sum of their covalent radii plus 0.1 Å, and hollows of different stacking aren't told apart. Wavenumbers are with the slab held still, so by the reduced mass the stretch of a bond to one of its atoms is too low, by up to about half where that atom is much the lighter. The layer is held still too, so the stretch of a heavy atom's bond to one of its light atoms can be several times too low. The layer serves as the surface. Its atoms stay near their places in the lowest arrangement found in which all touch the slab, and none of the slab's moves by over about 1.8 Å. Each energy is taken against that layer alone. Whatever the equation names is added to the whole layer. Whether such a layer would form, or last at a process's temperature, isn't tested here.", "the_layer_alone_in_rev-vdW-DF2": {"copies_by_their_bonds": {"Si to 1 Pt and 1 Si": 13, "Si to 1 Si": 7, "Si to 1 Pt and 2 Si": 2, "Si to 2 Pt and 1 Si": 2, "no bond to the slab": 1}, "contacts_of_bonding_length_between_copies": {"Si–Si": 39}, "it_rebuilds_the_face": "It moves atoms of the slab by up to about 0.8 Å."}, "known_errors": ["Against 9 binding energies of H, O and small molecules on Ru, Rh and Ir, derived from measurements, the mean absolute error was 0.33 eV (29% of the mean size) in rev-vdW-DF2, 0.49 (43%) in r²SCAN+rVV10, 0.33 (29%) in optB88-vdW and 0.29 (25%) in RPBE. In rev-vdW-DF2, all of them were too strong. RPBE's error is mostly that of NH₃ and two alkanes, which it binds too weakly or not at all. In rev-vdW-DF2, 7 differences between them of over 0.2 eV (0.61 on average) were 25% off, and 100% had the right sign. So rev-vdW-DF2 missed our pass mark (0.2 eV and 25%, with differences under 50% off and 85% right in sign). Trends between faces are barely tested. No measured case had a halogen, a precursor or a large ligand, or was on Mo or a compound.", "In all 26 whole reactions that were checked against tabulated enthalpies (of metal halides, carbonyls and RuO₄), all four methods put the way from the gaseous precursor to the film too far uphill, by a mean 1.6 to 1.9 eV a molecule (47% to 57% of the mean size). Their spread doesn't show this error, and how it's shared among the steps is unknown.", "That check is of clean faces. Among spectators only two values were checked, water's binding among O on Ru and CO's barrier to burning among O on Rh (with 0.44 of a layer, against the measured 0.5), and the mean absolute error was 0.18 eV (20% of the mean size) in rev-vdW-DF2, 0.33 (37%) in r²SCAN+rVV10, 0.18 (21%) in optB88-vdW and 0.27 (30%) in RPBE. These are too few for a pass.", "A lower arrangement may exist. A fragment that is no step's reactant has seldom had such a start.", "Of 161 random states and tops on covered faces, a search twice as long from another seed found one lower by over 0.1 eV for 29 (18%), by 1.12 eV at most, and only a higher one for 25. It found one for 1 of the 2 that had none.", "In 14 random cases with no spin in the narrower cells, VASP's r²SCAN+rVV10 gave the saddles' heights over their two ends within 0.008 eV of this program's on average (1.0% of their mean size), and 0.04 eV at worst."], "search": "The learned potential PET-MAD relaxed 112 starts, and then 96 changes to the lowest. The starts brought the free molecule down onto the layer, and as that could bond its centre to the surface, 72 more were docked. Another learned potential relaxed the lowest again, with more starts. DFT relaxed 5 of the proposed structures.", "reaction": "PtCl2(CO)2(g) → PtCl2(CO)2*", "its_energy_eV": {"covered": {"rev-vdW-DF2": -1.49, "r²SCAN+rVV10": -1.38, "optB88-vdW": -1.69, "RPBE": -0.04, "range": "1.65 eV, 143% of their mean size (0.31 eV without RPBE)", "signs": "agree"}, "clean": {"rev-vdW-DF2": -1.77, "r²SCAN+rVV10": -2.07, "optB88-vdW": -1.81, "RPBE": -0.18}}, "rise_from_the_clean_face_eV": {"rev-vdW-DF2": 0.28, "r²SCAN+rVV10": 0.69, "optB88-vdW": 0.12, "RPBE": 0.14, "range": "0.57 eV, 185% of their mean size (0.57 eV without RPBE)", "signs": "agree"}, "in_rev-vdW-DF2": {"bonded": "Pt to 2 Si; C to 1 Si (×2); Cl to 1 Si (×2)", "bonded_on_the_clean_face": "Pt to 1 Pt and 1 Si; C to 1 Si; Cl to 1 Pt (×2)", "bonds_to_the_slab_Å": {"Pt1–Si(l)": [2.52, 2.88], "C2–Si(l)": [1.97], "C4–Si(l)": [1.92], "Cl6–Si(l)": [2.25], "Cl7–Si(l)": [2.21]}, "own_bonds_Å": {"Pt1–C2": 2.01, "C2–O3": 1.2, "Pt1–C4": 2.05, "C4–O5": 1.19, "Pt1–Cl6": 2.66, "Pt1–Cl7": 2.62}, "bader_charge_e": -2.54, "bader_charges_e": {"Pt1": 0.09, "C2": 0.42, "O3": -1.1, "C4": 0.38, "O5": -1.08, "Cl6": -0.61, "Cl7": -0.64}, "work_function_eV": {"the_layer_alone": 4.58, "with_it": 5.01}, "structure_Å": "Pt1 0.00 0.00 4.43; C2 -0.97 1.67 3.87; O3 -2.13 1.96 3.89; C4 1.59 1.29 4.30; O5 2.67 1.14 4.78; Cl6 -2.09 -1.61 4.80; Cl7 1.61 -2.06 4.64; Si(l) 0.66 2.48 3.11; Si(l) -1.30 -1.32 2.72; Si(l) 2.34 -2.09 2.55"}, "doubts": ["Some of these results are doubtful; see the notes after them."], "notes_on_the_results": {"doubts": ["PtCl2(CO)2* moves an atom of the slab or the layer by 1.01 Å, so it doesn't simply lie on the face as that was cut.", "In rev-vdW-DF2 3 of 5 starts of PtCl2(CO)2* didn't stay as they were. The lowest of those became Pt(CO)2* + 2 Cl*, 1.56 eV below the given state, which may be short-lived.", "PtCl2(CO)2* on the clean face has a pose 0.34 eV lower in rev-vdW-DF2 that counts as broken, though its Pt–Cl distance is only 2.81 Å, so its energy depends on where a bond is taken to end.", "In rev-vdW-DF2 4 of 5 starts of PtCl2(CO)2* on the clean face didn't stay as they were. The lowest of those became Pt(CO)2* + 2 Cl*, 2.18 eV below the given state, which may be short-lived.", "On PET-MAD 97 of 112 starts of PtCl2(CO)2* on the clean face broke up, so it may split as it lands. Its state is only the lowest that stayed whole."]}, "run_times": ["a search for a fragment's layers with the learned potential PET-MAD (124 atoms): 2,722 s on 16 vCPUs (AMD EPYC).", "anneals by molecular dynamics, and relaxations with a learned potential, and not DFT (121 atoms): 119 s on one shared H100.", "relaxations with a learned potential, and not DFT, 2 runs (121 to 128 atoms): 1 to 39 s each on one shared H100.", "rev-vdW-DF2 relaxation of a slab in our DFT code, 10 runs (121 to 128 atoms): 138 to 1,120 s each on 16 vCPUs (AMD EPYC, Intel Xeon).", "rev-vdW-DF2 single point on a slab in our DFT code, with a search for lower electronic states, 4 runs (121 to 128 atoms): 43 to 549 s each on 16 vCPUs (AMD EPYC, Intel Xeon).", "a search for a fragment's poses with the learned potential PET-MAD (128 atoms): 1,804 s on 16 vCPUs (AMD EPYC).", "r²SCAN+rVV10 single point on a slab in our DFT code, with a search for lower electronic states, 2 runs (121 to 128 atoms): 398 to 618 s each on 16 vCPUs (Intel Xeon).", "optB88-vdW single point on a slab in our DFT code, with a search for lower electronic states, 2 runs (121 to 128 atoms): 41 to 67 s each on 16 vCPUs (AMD EPYC, Intel Xeon).", "RPBE single point on a slab in our DFT code, with a search for lower electronic states, 2 runs (121 to 128 atoms): 36 to 62 s each on 16 vCPUs (AMD EPYC, Intel Xeon).", "rev-vdW-DF2 force constants of an adsorbate by finite differences in our DFT code, 2 runs (128 atoms): 652 to 655 s each on 16 vCPUs (AMD EPYC, Intel Xeon)."]}